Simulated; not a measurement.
{"material": "amorphous In₅₅Sn₂₈Ga₁₇ oxide", "family": "amorphous oxide semiconductors", "design": {"base": "In", "second": "Sn", "second_percent": 28, "third": "Ga", "third_percent": 17, "fourth": null, "fourth_percent": 0}, "nominal_atomic_percent": {"Ga": 6.44, "In": 20.83, "O": 62.12, "Sn": 10.61}, "method": "One cell of this glass, which learned potentials quenched from the melt and DFT then relaxed. One cell's values scatter about the glass's. Springs kept the hot anions from pairing. So fast a quench leaves more disorder than a real glass has, and the composition may really crystallise or unmix. VASP then calculated the cells in r²SCAN+rVV10 at one k-point, without spin. A cell counts as relaxed if no force is over 0.15 eV/Å. A learned potential proposes how the ions follow a strain or a field, and directions in which it slides are pinned. That can leave one cell's modulus a fifth too high. The moduli are Voigt's averages, an upper bound. Neighbours are counted within 1.32 times the cation's usual distance to its three nearest anions, and their means are over the cations. The mean bond length averages each kind of bond's median. The formation energy is from the elements' crystals and molecules, whose runs had their own cutoff and k-meshes, with no correction. The electrons' responses are plain r²SCAN's. The spectrum is of independent electrons on a finer mesh, with the empty bands raised by HSE06's shift. Tauc's line is fitted where α is 30,000 to 200,000 per cm, and no gap is given where it ends well below the cells' lowest transitions. The index is at 633 nm, from ε∞ in a finite field, with that spectrum's dispersion.", "check_against_measurements": {"summary": "Against measurements on dense films and bulk glasses of oxides and oxynitrides, this method's mean error, and its root-mean-square error in a change, were: density 1% low and 5% (45 cases); Young's modulus 18% low and 21% (29 cases); index 1% high and 3% (34 cases); dielectric constant κ 3% low and 37% (76 cases); Tauc gap 13% low and 23% (31 cases, and 1 with no value). Over amorphous materials of all sorts, they were 1% high and 2% for 50 bond lengths, and 1% high and 13% for 53 coordination numbers. No formation energy or thermal conductivity was compared.", "properties": {"density": {"bar": "met", "least_change_taken_as_resolved": "12%"}, "Young's modulus": {"bar": "missed, with an error in a change of 21% (23% among films), against a bar of 11% and 64% for predicting no change", "least_change_taken_as_resolved": "26%"}, "refractive index": {"bar": "missed, with an error in a change of 4.1% among films, against a bar of 3.5% and 19% for predicting no change", "least_change_taken_as_resolved": "7%"}, "dielectric constant κ": {"bar": "missed, with an error in a change of 37% (45% among films), against a bar of 15% and 90% for predicting no change", "least_change_taken_as_resolved": "57%"}, "mean bond length": {"bar": "missed, with an error in a change of 2.7% among films, against a bar of 2% and 22% for predicting no change", "least_change_taken_as_resolved": "4%"}, "mean coordination number": {"bar": "missed, with an error in a change of 13% (15% among films), against a bar of 10% and 69% for predicting no change", "least_change_taken_as_resolved": "17%"}}}, "atoms_in_the_cell": {"Ga": 6, "In": 20, "O": 61, "Sn": 11}, "density_g_per_cm3": 6.705, "youngs_modulus_gpa": 120.938, "mean_coordination": 5.676, "mean_bond_length_angstrom": 2.113, "formation_energy_ev_per_atom": -1.813, "bulk_modulus_gpa": 110.551, "shear_modulus_gpa": 45.891, "failures": [], "structure_from_the_learned_potential": {"cubic_cell_side_angstrom": 10.743, "positions_angstrom": {"Ga": [[1.798, 0.134, 8.731], [4.073, 8.35, 1.532], [7.973, 5.601, 10.185], [2.966, 4.075, 8.88], [10.004, 7.131, 0.895], [5.472, 7.932, 9.858]], "In": [[1.746, 7.308, 3.009], [4.427, 5.332, 2.186], [2.722, 5.148, 5.914], [10.681, 4.912, 3.949], [1.686, 4.755, 0.84], [8.561, 5.831, 5.772], [9.41, 0.181, 7.135], [7.865, 8.343, 7.822], [5.687, 7.247, 4.54], [3.524, 8.455, 6.805], [7.611, 4.415, 2.34], [5.968, 3.336, 4.798], [5.581, 3.16, 10.332], [0.066, 5.623, 8.326], [3.022, 10.209, 4.059], [7.095, 8.026, 1.794], [9.207, 9.163, 3.901], [8.913, 1.327, 2.441], [2.336, 7.663, 9.776], [4.88, 0.13, 9.389]], "O": [[0.235, 5.741, 1.943], [5.993, 5.196, 3.731], [9.737, 6.09, 10.032], [8.681, 8.743, 0.712], [9.277, 9.558, 8.734], [9.567, 7.145, 7.338], [5.491, 7.17, 0.781], [6.911, 6.718, 9.076], [8.683, 4.515, 4.115], [7.708, 10.685, 3.519], [1.643, 6.669, 7.133], [2.071, 8.507, 5.112], [4.774, 9.099, 5.105], [2.082, 3.719, 7.32], [1.716, 0.022, 10.69], [6.561, 9.448, 9.504], [5.951, 4.478, 1.041], [7.601, 3.922, 9.521], [4.771, 1.288, 0.71], [6.015, 1.808, 8.884], [0.548, 1.033, 7.716], [7.375, 0.768, 0.893], [8.172, 6.169, 1.237], [4.912, 0.797, 4.087], [3.135, 1.337, 9.18], [6.855, 2.475, 3.037], [6.373, 1.88, 6.212], [1.86, 5.516, 9.54], [2.828, 6.642, 1.065], [4.747, 4.391, 8.507], [1.933, 9.119, 8.143], [2.494, 1.151, 2.476], [2.457, 9.19, 2.283], [0.778, 3.083, 4.745], [9.952, 0.545, 0.407], [0.61, 8.245, 0.064], [10.099, 6.977, 4.719], [9.069, 2.172, 6.526], [7.492, 10.026, 6.576], [2.902, 3.851, 2.404], [3.903, 3.607, 5.02], [4.127, 7.21, 3.131], [2.458, 0.961, 5.278], [10.588, 8.265, 2.473], [5.501, 9.465, 2.083], [4.602, 10.223, 7.41], [4.376, 6.386, 6.076], [8.626, 1.406, 9.08], [7.575, 7.759, 3.762], [10.332, 4.755, 6.414], [1.825, 5.678, 4.197], [9.108, 3.121, 1.351], [10.479, 0.06, 2.976], [6.891, 7.065, 6.404], [10.145, 9.581, 5.735], [6.983, 4.427, 6.695], [0.985, 2.806, 0.393], [10.398, 3.546, 8.739], [3.424, 3.557, 10.59], [3.939, 9.019, 10.43], [4.384, 7.288, 8.491]], "Sn": [[0.573, 9.89, 1.345], [6.004, 0.642, 2.381], [0.402, 7.921, 6.164], [2.574, 2.483, 3.997], [9.893, 2.481, 10.34], [8.317, 10.373, 10.287], [0.256, 2.865, 6.802], [7.483, 2.682, 7.794], [5.778, 0.001, 5.837], [2.732, 1.707, 0.543], [5.671, 5.85, 7.572]]}}, "structure_relaxed_by_dft": {"cubic_cell_side_angstrom": 10.736, "positions_angstrom": {"Ga": [[1.799, 0.147, 8.72], [4.057, 8.345, 1.535], [7.978, 5.591, 10.191], [2.971, 4.033, 8.868], [10.0, 7.14, 0.896], [5.471, 7.925, 9.859]], "In": [[1.723, 7.302, 3.02], [4.426, 5.329, 2.181], [2.723, 5.139, 5.912], [10.68, 4.893, 3.937], [1.689, 4.762, 0.832], [8.554, 5.836, 5.755], [9.395, 0.18, 7.136], [7.864, 8.329, 7.828], [5.675, 7.241, 4.543], [3.51, 8.43, 6.803], [7.604, 4.419, 2.343], [5.963, 3.336, 4.803], [5.592, 3.145, 10.336], [0.074, 5.608, 8.315], [3.023, 10.188, 4.062], [7.093, 8.034, 1.805], [9.201, 9.171, 3.91], [8.902, 1.337, 2.438], [2.328, 7.654, 9.766], [4.867, 0.127, 9.389]], "O": [[0.242, 5.744, 1.943], [5.988, 5.195, 3.734], [9.748, 6.084, 10.026], [8.665, 8.744, 0.701], [9.283, 9.544, 8.732], [9.561, 7.135, 7.333], [5.488, 7.162, 0.797], [6.908, 6.705, 9.078], [8.679, 4.509, 4.111], [7.697, 10.672, 3.505], [1.652, 6.671, 7.134], [2.064, 8.489, 5.1], [4.764, 9.095, 5.101], [2.07, 3.705, 7.307], [1.725, 0.039, 10.678], [6.562, 9.445, 9.498], [5.956, 4.484, 1.035], [7.616, 3.905, 9.521], [4.764, 1.282, 0.718], [6.016, 1.792, 8.885], [0.541, 1.037, 7.703], [7.366, 0.784, 0.888], [8.173, 6.178, 1.249], [4.9, 0.812, 4.084], [3.135, 1.374, 9.16], [6.845, 2.479, 3.036], [6.359, 1.875, 6.217], [1.868, 5.5, 9.522], [2.822, 6.646, 1.057], [4.755, 4.365, 8.485], [1.931, 9.116, 8.138], [2.47, 1.144, 2.466], [2.444, 9.188, 2.283], [0.78, 3.063, 4.729], [9.947, 0.555, 0.408], [0.617, 8.259, 0.066], [10.11, 6.976, 4.705], [9.053, 2.168, 6.509], [7.482, 10.003, 6.566], [2.913, 3.83, 2.395], [3.905, 3.593, 5.022], [4.107, 7.204, 3.142], [2.448, 0.949, 5.281], [10.567, 8.278, 2.472], [5.491, 9.468, 2.082], [4.595, 10.197, 7.417], [4.374, 6.377, 6.075], [8.62, 1.398, 9.068], [7.569, 7.762, 3.776], [10.33, 4.753, 6.391], [1.835, 5.654, 4.189], [9.104, 3.141, 1.346], [10.476, 0.082, 2.984], [6.883, 7.062, 6.401], [10.147, 9.583, 5.739], [6.988, 4.425, 6.704], [0.987, 2.816, 0.364], [10.382, 3.537, 8.715], [3.443, 3.564, 10.598], [3.935, 9.021, 10.418], [4.377, 7.269, 8.492]], "Sn": [[0.584, 9.905, 1.354], [5.994, 0.651, 2.38], [0.4, 7.917, 6.164], [2.584, 2.468, 3.995], [9.878, 2.49, 10.327], [8.311, 10.374, 10.275], [0.248, 2.857, 6.774], [7.475, 2.673, 7.788], [5.764, 10.735, 5.843], [2.734, 1.723, 0.55], [5.671, 5.841, 7.57]]}}, "run_times": ["melt and quench on the learned potential PET-MAD-S 1.6 (with VASP's single points, to correct its pressure), 6 runs (98 to 103 atoms): 3,700 to 7,928 s each on 16 vCPUs (AMD EPYC).", "r²SCAN+rVV10 relaxation in VASP, 6 runs (98 to 103 atoms): 830 to 9,293 s each on 16 vCPUs (AMD EPYC, Intel Xeon).", "r²SCAN response to a field in VASP, 4 runs (98 to 103 atoms): 1,701 to 3,149 s each on 16 vCPUs (AMD EPYC, Intel Xeon).", "r²SCAN+rVV10 force constants in VASP, 4 runs (98 to 103 atoms): 1,724 to 2,438 s each on 16 vCPUs (AMD EPYC, Intel Xeon).", "r²SCAN+rVV10 elastic constants in VASP, 6 runs (98 to 103 atoms): 2,353 to 4,330 s each on 16 vCPUs (AMD EPYC, Intel Xeon).", "HSE06 levels in VASP, 4 runs (98 to 103 atoms): 212 to 574 s each on 16 vCPUs (AMD EPYC, Intel Xeon).", "r²SCAN optical spectrum in VASP, 4 runs (98 to 103 atoms): 1,262 to 2,746 s each on 16 vCPUs (AMD EPYC, Intel Xeon)."]}